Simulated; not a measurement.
{"formula": "ScPt2Sn", "space_group": "Cmcm", "property": "plasma frequency and Fermi velocity", "method": {"name": "r²SCAN", "program": "Our DFT code and BoltzTraP2 26.3.1", "known_error": "In our tests on 28 metals, its plasma frequencies missed the measured ones by 13% in the median and were mostly too high, most of all in the magnets Fe and FeSn, at 1.7 and 2.6 times the measured."}, "notes": ["BoltzTraP2 interpolated the bands from 264 irreducible k-points. The sums over the Fermi surface are at 300 K, without spin–orbit coupling. The plasma frequency is Drude's, unscreened. All electrons are taken to have one mean free path λ, which isn't calculated. Correlations that make electrons heavier are left out."], "caution": "The crystal's structure or ground state is in some doubt; see the notes after the results.", "structure": {"cell": {"a": 3.451, "b": 12.054, "c": 7.149}, "sites": [["Sc", "4c", 0, 0.0253, 0.25], ["Pt", "8f", 0, 0.3866, 0.0498], ["Sn", "4c", 0, 0.7532, 0.25]], "relaxed_in": "r²SCAN", "starting_structure": "a calculated one from the Alexandria database"}, "values": {"plasma_frequency_eV": 3.97, "rms_fermi_velocity_1e5_m_per_s": 6.02, "resistivity_times_mean_free_path_1e-16_ohm_m2": 20.2, "lowest_plasma_frequency_eV": 2.97, "highest_plasma_frequency_eV": 4.82, "resistivity_times_mean_free_path_along_best_axis_1e-16_ohm_m2": 13.2, "resistivity_times_mean_free_path_along_worst_axis_1e-16_ohm_m2": 34.2}, "ground_state": {"method": "r²SCAN", "program": "our DFT code", "energy_above_hull_meV_per_atom": 34, "magnetic_order": "none"}, "repeats": [{"of": "a sum over the Fermi surface", "report": ["Fermi surface at 300 K, on the structure that our DFT code relaxed, by BoltzTraP2 on VASP's bands in r²SCAN without spin–orbit coupling.", "The plasma frequency is 4.86 eV along a, 3.72 along c and 3.02 along b, with a root mean square of 3.94. The root-mean-square velocity is 5.95 × 10⁵ m/s. On its own k-mesh and at 300 K, this sum has 0.31 states per eV and atom at the Fermi level.", "With one mean free path for all electrons, the resistivity times that path is 13.2 × 10⁻¹⁶ Ω m² along a, 22.8 along c and 33.0 along b, with a harmonic mean of 20.0.", "Each run chooses its own uniform k-mesh, which here has 3,888 points, so part of any difference from another run may be the mesh's."], "run_times": {"this_calculation": ["BoltzTraP2, band interpolation and Boltzmann transport, 3 runs (8 atoms, 6 bands): from 6 s (264 irreducible k-points) to 10 s (630 irreducible k-points) on 4 vCPUs (AMD EPYC), summing to 23 s."]}}], "notes_on_the_results": {"notes": ["The plasma frequency is 4.82 eV along a, 3.89 along c and 2.97 along b, with a root mean square of 3.97. On their own k-mesh, these sums have 0.31 states per eV and atom at the Fermi level.", "The resistivity times λ is 13.2 × 10⁻¹⁶ Ω m² along a, 23.1 along c and 34.2 along b, with a harmonic mean of 20.2.", "The remaining notes are on the crystal's structure and ground state.", "Another structure of this formula, one built by analogy with a form of YPt₂Sn, in space group P6_3/mmc, lies 19 meV per atom below the crystal."]}, "run_times": {"this_property": ["Our DFT code, r²SCAN single point with band energies (8 atoms, 288 k-points, bands at 102 k-points): 25 s on 4 vCPUs (AMD EPYC).", "Our DFT code, r²SCAN single point with band energies, 2 runs (8 atoms, 288 k-points): 12 s (bands at 264 k-points) and 18 s (bands at 320 k-points) on 16 vCPUs (Intel Xeon).", "BoltzTraP2, band interpolation and Boltzmann transport, 2 runs (8 atoms, 6 bands): 6 s (102 irreducible k-points) and 6 s (264 irreducible k-points) on 4 vCPUs (AMD EPYC).", "Together these used 10 vCPU-minutes."]}}